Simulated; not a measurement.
{"formula": "Na4Pm3TbS8", "space_group": "R-3m", "property": "refractive index and optical absorption", "method": {"name": "r²SCAN by independent particles, moved to HSE06's gap, without excitons, local fields, phonons or spin–orbit coupling", "program": "our DFT code", "known_error": "We have no test with 4f electrons held in the core, and in our tests on 54 other crystals with direct gaps over 1.2 eV, it missed the refractive index measured below the gap by 3% on average."}, "notes": ["The 4f electrons of Pm and Tb are held in the core, so every transition from or to them is missing, and the real crystal can absorb light below these onsets.", "The onsets share the error of HSE06's gap. In our tests on six semiconductors with 4f electrons in the core, HSE06's gap was narrower than the measured one, mostly an edge of absorption, by 0.35 eV on average and by up to 0.6.", "The remaining notes are on the crystal's structure and ground state.", "Pm and Tb are calculated as trivalent, with their 4f electrons held in the core, so those moments and levels are left out. Their PAW files are pslibrary's, regenerated with an added f projector that was set by agreement with VASP.", "The gap in r²SCAN is usually too narrow, but the 4f levels that are left out, above all Pr's and Tb's, can really lie inside a wide gap, and make the real one narrower still."], "structure": {"cell": {"a": 8.134, "c": 19.902}, "sites": [["Na", "3a", 0, 0, 0], ["Na", "9e", 0.5, 0, 0], ["Pm", "9d", 0.5, 0, 0.5], ["Tb", "3b", 0, 0, 0.5], ["S", "6c", 0, 0, 0.245], ["S", "18h", 0.164, 0.836, 0.5774]], "relaxed_in": "r²SCAN", "starting_structure": "a calculated one from the Alexandria database"}, "values": {"refractive_index_at_long_wavelengths": 2.24, "electronic_permittivity": 5.01, "refractive_index_at_589_nm": 2.35, "refractive_index_at_589_nm_by_polarisation": {"across c": 2.4, "along c": 2.25}, "birefringence_at_long_wavelengths": 0.123, "birefringence_at_589_nm": 0.153, "abbe_number": 14, "onset_of_direct_absorption_at_1_per_μm_eV": 3.73, "onset_above_band_gap_eV": 0.64, "onset_of_direct_absorption_at_10_per_μm_eV": 3.81, "direct_absorption_at_589_nm_per_μm": 0, "efficiency_of_an_ideal_solar_cell_0.5_μm_thick_by_direct_absorption_percent": 0.5}, "ground_state": {"method": "r²SCAN", "program": "our DFT code", "energy_above_hull_meV_per_atom": 2, "magnetic_order_without_4f_moments": "none"}, "notes_on_the_results": {"notes": ["Every transition is moved up by 0.54 eV, which makes the least direct gap 3.09 eV, as in HSE06. That is also its band gap. The calculated cell is nearly 4 copies of a smaller one, whose bands it folds together, so the least direct gap here may be an indirect gap of that smaller cell.", "The transition across r²SCAN's least direct gap, at Γ in this cell's folded zone, is forbidden or nearly so: its Kane energy 2|p|²/m is under 0.01 eV. The first transition at that point whose mean Kane energy is 1 eV or more lies 0.67 eV higher.", "Direct absorption that is under 1 per μm, but can still matter in a thick piece, begins at the least direct gap of 3.09 eV.", "The polarisations' onsets lie close together: their spread, from where one reaches 1 per μm to where all do, is 0.01 eV.", "Up to 10 eV, the mean ε₂, smoothed by 0.1 eV, has peaks of 8.1 at 4.4 eV and 9.9 at 7.0 eV.", "Sunlight (AM1.5G) offers 1.4 mA/cm² above the band gap of 3.09 eV, of which a film 500 nm thick on a mirror, with no reflection at its front, absorbs 0.2. With only the radiative loss of a perfect absorber with that gap, a film's efficiency would be 0.5%."]}, "run_times": {"this_property": ["Our DFT code, HSE06 single point with band energies (16 atoms, 3×3×3 k-mesh, bands at 3 k-points): 96 s on 16 vCPUs (Intel Xeon).", "Our DFT code, r²SCAN single point with independent-particle optics (16 atoms, 4×4×4 k-mesh, 155 bands, k·p interpolation between the k-points): 3.1 min on 4 vCPUs (Intel Xeon).", "Our DFT code, r²SCAN single point with independent-particle optics (16 atoms, 4×4×4 k-mesh, 1 k-point for the optics, 52 empty bands): 23 s on 4 vCPUs (Intel Xeon).", "Together these used 39 vCPU-minutes."]}}